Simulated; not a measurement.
{"formula": "HfCoGa5", "space_group": "P4/mmm", "property": "electric field gradients and quadrupole couplings", "method": {"name": "r²SCAN", "program": "dft", "known_error": "In our tests on 74 crystals, 83 quadrupole couplings of various elements lay typically 10% from the measured ones, and within 25% four times in five, though small ones can be far off."}, "notes": ["The gradients are for atoms at rest. Vzz is the tensor's principal value of largest size. A coupling is the size of eQVzz/h, for the isotope's tabulated quadrupole moment Q (Stone, IAEA, INDC(NDS)-0833, 2021). A site's number counts its element's sites in the structure's order.", "Spin–orbit coupling is left out, which can move the gradients at and beside Hf. In our tests it moved some heavy elements' by next to nothing, and Bi's in Bi₂Se₃ by over half."], "caution": "Some of these results are doubtful; see the notes after them.", "values": {"sites": {"Hf": {"Vzz_1e21_V_per_m2": -8.01, "asymmetry": 0.0, "isotope": "177Hf", "quadrupole_coupling_size_MHz": 653, "highest_NQR_line_MHz": 140}, "Co": {"Vzz_1e21_V_per_m2": 0.34, "asymmetry": 0.0, "isotope": "59Co", "quadrupole_coupling_size_MHz": 3.42, "highest_NQR_line_MHz": 0.733}, "Ga1": {"Vzz_1e21_V_per_m2": 5.99, "asymmetry": 0.0, "Vzz_axis": "along c", "isotope": "69Ga", "quadrupole_coupling_size_MHz": 24.7, "highest_NQR_line_MHz": 12.4}, "Ga2": {"Vzz_1e21_V_per_m2": 12.8, "asymmetry": 0.47, "Vzz_axis": "at right angles to c", "isotope": "69Ga", "quadrupole_coupling_size_MHz": 52.8, "highest_NQR_line_MHz": 27.3}}}, "structure": {"cell": {"a": 4.097, "c": 6.529}, "sites": [["Hf", "1a", 0, 0, 0], ["Co", "1b", 0, 0, 0.5], ["Ga", "1c", 0.5, 0.5, 0], ["Ga", "4i", 0, 0.5, 0.3035]], "relaxed_in": "r²SCAN", "starting_structure": "a calculated one from the Materials Project"}, "ground_state": {"method": "r²SCAN", "program": "dft", "energy_above_hull_meV_per_atom": 0, "magnetic_order": "none"}, "notes_on_the_results": {"notes": ["By Löwdin's projections, Ga1's p orbital along the axis of Vzz holds 0.64 electrons, and the two across it 0.76 each on average; Ga2's p orbital along the axis of Vzz holds 0.55 electrons, and the two across it 0.79 each on average. These counts move charge from anions to cations, so they compare only between sites with like neighbours, and to about 0.03 electron. In our tests such counts followed large changes of a gradient, but not always those of about 10%.", "At Hf and Co, a coarser mesh of k-points may change the gradient by up to a quarter, or by 0.04 × 10²¹ V/m² where it is small."]}, "run_times": {"this_property": ["r²SCAN single point with electric field gradients (7 atoms, 3,528 k-points): 21 s on 16 vCPUs (AMD EPYC).", "r²SCAN single point with electric field gradients (7 atoms, 1,690 k-points): 29 s on 4 vCPUs (AMD EPYC).", "r²SCAN single point (7 atoms, 810 k-points): 23 s on 4 vCPUs (AMD EPYC).", "Together these used 9.1 vCPU-minutes."]}}